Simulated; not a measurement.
{"material": "amorphous SiO₂/largely crystalline HfO₂ with an oxide layer of 75% Ta and 25% Lu", "family": "dipole layers between amorphous silica and largely crystalline hafnia", "design": {"dopant": "Lu", "codopant": "Ta", "share": 75}, "added_cations_1e14_per_cm2": {"Lu": 1.81, "Ta": 5.44}, "method": "Learned potentials made this structure. NEP89 quenched the two films, and PET-MAD relaxed them, and then, with every mass set to 25 u, melted the middle of the stack at 5000 K, held it at 3200 K for 4.5 ps, cooled it to 1400 K in 9 ps and then to 100 K, and relaxed it. r²SCAN at 500 eV (PAW, Γ point, dipole correction) then relaxed it for up to 12 steps, towards 0.12 eV/Å. Atoms tagged 0 stayed where the potentials put them, and those tagged 2 moved as one body. The undoped stacks' and crystalline oxides' values were calculated beforehand in the DFT code, with the same PAW files. A threshold shift is the vacuum step of a blank, which is the same stack with a layer of HfO₂, less this stack's.", "check_against_measurements": "This method missed its check: for six elements, differences between mean shifts were 0.32 V off, where 0.25 was allowed and predicting no change gives 0.44. That supports a large change's direction, and not its size. The other quantities are unchecked. No measured shift was compared for Lu.", "limits": "There is no silicon channel, gate metal or fixed charge, and the layer was put at the interface by hand. The potentials have no explicit long-range electrostatics. PET-MAD's energies favour large dipoles more than r²SCAN's do, so it probably exaggerates differences between layers. The slab's free faces can set its gap. The melt's height is fixed by an assumed volume for each oxide, which the added thickness mostly repeats.", "note": "This is one small glass. Its step scatters from glass to glass by 0.6 to 1.2 V, depending on the layer, so only the mean of many is a prediction. A state's shares are as the DFT code divides it among the atoms, and another division would give other shares.", "zero_of_the_shifts": "The blank only adds HfO₂ to HfO₂, which should shift nothing, yet its vacuum step lies 0.26 ± 0.05 V from that of the stack with no layer, for an unknown cause. So the zero of these shifts is unsure by about that much, and those from the blank were mostly more negative than the measured ones.", "threshold_shift_of_all_cells_V": {"mean": 0.035, "standard_error": 0.078, "cells": 127, "mean_from_the_stack_with_no_layer": 0.296}, "r2SCAN": {"vacuum_step_hafnia_less_silica_eV": -3.821, "slab_gap_eV": 2.097, "highest_filled_state_shares": {"Si": 0.03, "O": 0.93, "Hf": 0.0, "Lu": 0.04, "Ta": 0.0}, "lowest_empty_state_shares": {"Si": 0.0, "O": 0.36, "Hf": 0.19, "Lu": 0.0, "Ta": 0.45}, "threshold_shift_V": 1.739, "largest_force_left_eV_per_angstrom": 0.104, "dopants": {"Lu": {"effective_coordination_number": 4.68, "oxygen_bond_angstrom": 2.168, "share_of_its_oxygens_on_Si": 0.67, "share_of_its_oxygens_on_Hf": 0.22}, "Ta": {"effective_coordination_number": 5.0, "oxygen_bond_angstrom": 1.945, "share_of_its_oxygens_on_Si": 0.23, "share_of_its_oxygens_on_Hf": 0.67}}, "Si_O_Si_bridges": 41, "oxygens_on_one_Si": 14, "O_O_bonds": 0}, "structure_from_the_learned_potentials": {"cell_angstrom": [10.5, 10.5, 30.0], "elements": "Si Si Si O O Si O Si O O O O O Si O Si O Si O O O Si O O Si O O O O O Si Si Si O Si Si O Si O O O O Si O Si O O O O O Si Si O O O Si Si O O O Si O O Si O O O O O O O O Hf O O O Hf O O O O O O O O O O O Hf Hf O O O O Hf O Hf Hf Hf Hf Hf O O O O Hf O Hf O Hf Hf O O O O Hf O O Hf O Hf Hf Hf O O Hf Hf O Hf Hf O O O O Hf O O O O O O O O O O Lu O O O O Lu Ta O O Ta Ta Ta O O Ta Ta O O O O O O O O O", "tags": "10000010011110101010001000001111110011000001101000111111111011110110100012221221221222211111122111212121121212221121112221122111221221211122122111111111111111111111111111", "positions_angstrom": [[3.498, 6.037, 12.047], [4.351, 6.326, 9.029], [2.448, 8.462, 8.18], [2.838, 4.144, 6.34], [7.627, 9.33, 5.482], [5.653, 1.527, 7.929], [5.052, 0.86, 9.268], [7.677, 0.293, 6.176], [6.146, 0.677, 6.61], [0.393, 3.977, 12.935], [8.625, 7.431, 12.604], [4.176, 6.26, 10.598], [4.768, 8.096, 17.35], [7.079, 5.138, 6.282], [8.686, 10.11, 12.102], [1.261, 4.443, 6.59], [0.882, 6.2, 10.335], [0.442, 7.311, 6.531], [4.429, 9.505, 11.004], [1.574, 8.473, 6.796], [0.241, 3.421, 5.788], [9.214, 2.897, 6.105], [7.16, 5.4, 12.154], [8.537, 1.519, 5.446], [8.112, 7.9, 6.112], [5.745, 7.101, 8.87], [7.882, 7.853, 7.733], [10.353, 6.924, 7.981], [9.441, 4.75, 9.867], [9.022, 1.076, 9.879], [1.313, 7.627, 10.942], [9.178, 1.054, 11.481], [7.371, 6.933, 11.716], [0.182, 3.544, 15.85], [7.291, 6.694, 8.722], [4.309, 4.074, 7.018], [9.658, 8.993, 14.282], [9.456, 8.801, 12.646], [3.362, 9.729, 8.528], [4.557, 2.524, 7.331], [8.149, 4.062, 5.721], [8.451, 0.153, 7.594], [8.473, 1.536, 8.463], [8.455, 2.318, 12.104], [3.852, 10.473, 9.854], [7.405, 5.312, 7.874], [1.629, 8.48, 9.605], [3.285, 7.091, 8.094], [7.002, 2.208, 8.532], [9.685, 7.836, 5.678], [5.218, 9.188, 12.373], [9.098, 3.968, 15.747], [7.9, 6.931, 10.184], [2.694, 4.65, 11.914], [2.137, 10.204, 12.959], [3.099, 9.805, 14.189], [1.843, 0.899, 11.905], [0.275, 1.068, 11.736], [4.223, 8.787, 13.605], [4.376, 4.826, 8.453], [1.937, 3.687, 12.923], [6.196, 7.978, 12.02], [2.451, 2.207, 12.578], [0.082, 5.546, 9.069], [0.984, 4.418, 8.209], [2.59, 0.744, 10.483], [4.502, 5.872, 13.254], [9.368, 2.627, 7.703], [2.22, 9.351, 15.463], [7.318, 6.586, 5.548], [1.026, 5.926, 5.952], [5.529, 4.662, 6.093], [1.346, 9.951, 20.46], [3.772, 6.478, 22.732], [6.259, 1.232, 24.491], [3.772, 9.978, 22.733], [6.503, 2.972, 20.463], [6.302, 6.479, 22.534], [1.054, 6.474, 22.555], [5.19, 4.662, 20.868], [6.258, 4.73, 24.488], [3.46, 1.224, 24.552], [5.134, 1.37, 20.856], [8.699, 8.226, 24.554], [1.014, 4.725, 24.511], [6.259, 8.235, 24.484], [9.028, 2.971, 22.74], [10.354, 3.109, 18.959], [6.731, 9.944, 20.429], [6.362, 6.864, 16.959], [5.145, 8.073, 20.739], [10.407, 4.72, 20.867], [7.799, 4.653, 20.482], [6.301, 9.985, 22.53], [2.311, 6.475, 24.134], [6.035, 4.676, 16.628], [1.338, 6.599, 20.429], [1.254, 10.181, 16.973], [10.146, 1.223, 23.034], [9.226, 1.303, 19.303], [7.552, 9.976, 24.119], [0.375, 0.165, 18.837], [1.056, 9.976, 22.554], [2.797, 6.672, 18.902], [5.542, 1.521, 16.616], [2.31, 2.974, 24.134], [2.511, 8.314, 20.656], [10.143, 4.723, 23.037], [7.681, 8.147, 20.488], [7.552, 6.476, 24.121], [2.311, 9.976, 24.135], [9.028, 9.974, 22.738], [10.376, 6.351, 18.968], [2.502, 1.095, 20.685], [6.303, 2.974, 22.532], [1.307, 3.003, 20.473], [8.265, 10.06, 18.95], [7.784, 2.816, 18.713], [7.551, 2.972, 24.12], [3.459, 8.225, 24.551], [4.89, 4.728, 23.015], [3.758, 4.753, 19.061], [6.557, 6.393, 20.425], [1.056, 2.97, 22.552], [3.774, 2.977, 22.736], [9.073, 8.098, 18.812], [3.909, 1.186, 19.237], [5.27, 6.247, 18.876], [4.889, 8.229, 23.013], [4.891, 1.228, 23.014], [2.179, 1.544, 16.751], [1.015, 8.227, 24.512], [8.698, 4.722, 24.552], [8.123, 2.674, 16.108], [10.144, 8.226, 23.036], [10.423, 8.321, 20.656], [10.407, 1.318, 20.952], [7.705, 1.265, 20.719], [1.015, 1.227, 24.511], [8.701, 1.222, 24.553], [2.906, 4.541, 17.193], [9.029, 6.475, 22.742], [3.458, 4.727, 24.549], [5.225, 10.016, 19.121], [10.307, 8.665, 17.229], [6.219, 5.03, 14.055], [5.971, 2.788, 14.236], [9.98, 0.488, 16.291], [7.851, 8.294, 17.049], [7.846, 6.377, 18.723], [9.094, 4.266, 11.956], [8.87, 9.548, 15.87], [2.776, 9.827, 18.611], [9.002, 4.775, 17.199], [6.557, 2.968, 17.121], [1.99, 3.312, 16.158], [9.238, 4.785, 19.102], [0.249, 8.527, 11.756], [8.528, 4.642, 14.444], [4.035, 8.229, 19.06], [5.815, 1.02, 14.555], [3.982, 0.612, 14.678], [2.403, 4.814, 20.58], [2.59, 3.758, 14.486], [7.355, 10.481, 15.296], [5.942, 0.063, 12.908], [6.471, 6.821, 15.116], [2.776, 2.884, 19.086], [2.437, 7.296, 12.066], [5.249, 3.006, 18.795]]}, "structure_after_r2SCAN": {"cell_angstrom": [10.5, 10.5, 30.0], "elements": "Si Si Si O O Si O Si O O O O O Si O Si O Si O O O Si O O Si O O O O O Si Si Si O Si Si O Si O O O O Si O Si O O O O O Si Si O O O Si Si O O O Si O O Si O O O O O O O O Hf O O O Hf O O O O O O O O O O O Hf Hf O O O O Hf O Hf Hf Hf Hf Hf O O O O Hf O Hf O Hf Hf O O O O Hf O O Hf O Hf Hf Hf O O Hf Hf O Hf Hf O O O O Hf O O O O O O O O O O Lu O O O O Lu Ta O O Ta Ta Ta O O Ta Ta O O O O O O O O O", "tags": "10000010011110101010001000001111110011000001101000111111111011110110100012221221221222211111122111212121121212221121112221122111221221211122122111111111111111111111111111", "positions_angstrom": [[3.47, 6.123, 12.042], [4.351, 6.326, 9.029], [2.448, 8.462, 8.18], [2.838, 4.144, 6.34], [7.627, 9.33, 5.482], [5.653, 1.527, 7.929], [5.038, 0.89, 9.278], [7.677, 0.293, 6.176], [6.146, 0.677, 6.61], [0.375, 4.023, 12.955], [8.652, 7.453, 12.556], [4.17, 6.301, 10.606], [4.725, 8.721, 17.11], [7.079, 5.138, 6.282], [8.657, 10.155, 12.086], [1.261, 4.443, 6.59], [0.898, 6.207, 10.325], [0.442, 7.311, 6.531], [4.406, 9.596, 11.033], [1.574, 8.473, 6.796], [0.241, 3.421, 5.788], [9.214, 2.897, 6.105], [7.088, 5.522, 12.101], [8.537, 1.519, 5.446], [8.112, 7.9, 6.112], [5.745, 7.101, 8.87], [7.882, 7.853, 7.733], [10.353, 6.924, 7.981], [9.429, 4.8, 9.873], [9.024, 1.114, 9.894], [1.301, 7.65, 10.904], [9.164, 1.109, 11.487], [7.365, 7.048, 11.665], [0.246, 3.953, 15.968], [7.291, 6.694, 8.722], [4.309, 4.074, 7.018], [9.692, 9.02, 14.191], [9.455, 8.838, 12.558], [3.362, 9.729, 8.528], [4.557, 2.524, 7.331], [8.149, 4.062, 5.721], [8.451, 0.153, 7.594], [8.473, 1.536, 8.463], [8.438, 2.364, 12.141], [3.825, 10.514, 9.836], [7.405, 5.312, 7.874], [1.619, 8.501, 9.585], [3.285, 7.091, 8.094], [7.002, 2.208, 8.532], [9.685, 7.836, 5.678], [5.245, 9.352, 12.372], [9.143, 4.298, 15.746], [7.918, 7.021, 10.16], [2.697, 4.717, 11.946], [2.172, 10.296, 12.957], [3.136, 9.942, 14.187], [1.831, 0.968, 11.887], [0.257, 1.11, 11.777], [4.282, 8.938, 13.634], [4.376, 4.826, 8.453], [1.919, 3.747, 12.924], [6.262, 8.168, 12.022], [2.446, 2.278, 12.565], [0.085, 5.558, 9.049], [0.984, 4.418, 8.209], [2.556, 0.79, 10.462], [4.446, 6.029, 13.282], [9.368, 2.627, 7.703], [2.232, 9.568, 15.473], [7.318, 6.586, 5.548], [1.026, 5.926, 5.952], [5.529, 4.662, 6.093], [1.109, 10.617, 20.153], [3.506, 7.124, 22.437], [5.993, 1.878, 24.196], [3.506, 10.624, 22.438], [6.198, 3.591, 20.152], [6.036, 7.125, 22.239], [0.788, 7.12, 22.26], [4.905, 5.286, 20.574], [5.992, 5.376, 24.193], [3.194, 1.871, 24.257], [4.872, 2.021, 20.545], [8.433, 8.872, 24.259], [0.748, 5.371, 24.216], [5.993, 8.881, 24.189], [8.763, 3.618, 22.444], [10.106, 3.73, 18.743], [6.491, 10.63, 20.136], [6.271, 7.379, 16.709], [4.876, 8.658, 20.45], [10.144, 5.322, 20.619], [7.529, 5.288, 20.321], [6.035, 10.631, 22.235], [2.045, 7.122, 23.84], [6.03, 5.186, 16.443], [1.137, 7.259, 20.164], [1.208, 10.697, 16.722], [9.88, 1.869, 22.739], [8.98, 1.951, 18.989], [7.286, 10.623, 23.824], [0.18, 0.89, 18.482], [0.79, 10.623, 22.258], [2.588, 7.32, 18.633], [5.562, 1.735, 16.666], [2.045, 3.62, 23.839], [2.236, 8.949, 20.463], [9.878, 5.369, 22.742], [7.401, 8.787, 20.222], [7.286, 7.122, 23.826], [2.045, 10.622, 23.84], [8.762, 10.62, 22.442], [10.137, 6.975, 18.776], [2.269, 1.793, 20.255], [6.038, 3.621, 22.236], [1.076, 3.633, 20.164], [8.043, 10.681, 18.686], [7.527, 3.552, 18.524], [7.286, 3.619, 23.825], [3.193, 8.872, 24.256], [4.624, 5.374, 22.72], [3.548, 5.418, 18.77], [6.315, 7.003, 20.161], [0.79, 3.616, 22.257], [3.508, 3.623, 22.44], [8.846, 8.691, 18.639], [3.661, 1.819, 18.747], [5.081, 6.826, 18.578], [4.623, 8.876, 22.718], [4.625, 1.874, 22.719], [2.444, 1.937, 16.787], [0.749, 8.873, 24.216], [8.432, 5.369, 24.257], [8.278, 2.966, 16.276], [9.879, 8.872, 22.742], [10.166, 9.005, 20.393], [10.161, 1.909, 20.658], [7.463, 1.915, 20.426], [0.749, 1.873, 24.216], [8.435, 1.868, 24.258], [3.008, 5.262, 16.825], [8.763, 7.121, 22.447], [3.192, 5.373, 24.254], [4.944, 10.652, 18.888], [10.211, 9.254, 17.125], [6.229, 5.365, 14.045], [6.052, 3.12, 14.645], [10.132, 0.848, 15.68], [7.791, 8.763, 16.84], [7.64, 6.947, 18.521], [9.064, 4.345, 11.955], [8.956, 9.884, 15.63], [2.536, 10.322, 18.398], [8.909, 5.356, 16.998], [6.446, 3.384, 16.77], [2.066, 3.768, 16.241], [8.972, 5.39, 18.919], [0.251, 8.596, 11.689], [8.531, 4.787, 14.376], [3.865, 8.835, 18.747], [5.811, 1.238, 14.574], [4.011, 0.758, 14.712], [2.147, 5.444, 20.286], [2.56, 3.838, 14.496], [7.368, 10.806, 15.171], [5.894, 0.295, 12.913], [6.505, 7.278, 14.887], [2.422, 3.614, 18.614], [2.408, 7.366, 12.06], [4.977, 3.574, 18.424]]}, "run_times": ["melt and quench of 2 cells with the learned potential PET-MAD, 64 runs (170 atoms): 3,289 to 6,056 s each on 4 vCPUs (AMD EPYC, Intel Xeon).", "r²SCAN relaxation, 127 runs (170 atoms): 133 to 1,243 s each on 16 vCPUs (AMD EPYC, Intel Xeon).", "HSE06 single point, 4 runs (170 atoms): 658 to 1,104 s each on 16 vCPUs (AMD EPYC, Intel Xeon)."]}